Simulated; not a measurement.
{"formula": "RbBe2UCl8", "space_group": "R-3", "property": "band gap", "method": {"name": "HSE06, without phonons or spin–orbit coupling", "program": "dft", "known_error": "We have no test on such magnets, and in our tests on four magnetic dioxides of actinides HSE06 missed the measured gap by 0.3 eV on average."}, "notes": ["Spin–orbit coupling, which is left out, splits a partly filled f shell, and may change this gap markedly.", "Coordinates of k are in the reciprocal axes of the conventional cell.", "The remaining notes are on the crystal's structure and ground state.", "The ground state's moments on uranium are the spins alone, without the orbital moments that spin–orbit coupling brings. The real moments on uranium, and their order, may be quite different, or they may vanish.", "r²SCAN+U can choose the wrong magnetic order, or give one to a crystal that really has none."], "caution": "The crystal's structure or ground state is in some doubt; see the notes after the results.", "structure": {"cell": {"a": 6.259, "c": 27.881}, "sites": [["Rb", "3a", 0, 0, 0], ["Be", "6c", 0, 0, 0.2532], ["U", "3b", 0, 0, 0.5], ["Cl", "6c", 0, 0, 0.3224], ["Cl", "18f", 0.0171, 0.3163, 0.774]], "relaxed_in": "r²SCAN+U (U = 1 eV on uranium)", "starting_structure": "a calculated one from the Alexandria database"}, "values": {"band_gap_eV": 3.46, "gap_type": "direct", "valence_top_at": "zone-boundary point k = (0, 0.5, 1)", "conduction_bottom_at": "zone-boundary point k = (0, 0.5, 1)", "least_direct_gap_eV": 3.46, "band_gap_with_spin_orbit_eV": null, "sizes_of_the_largest_moments_within_atomic_spheres_μB": {"U": 2.74}}, "ground_state": {"method": "r²SCAN+U", "program": "dft", "energy_above_hull_meV_per_atom": 48, "band_gap_eV": 2.67, "band_gap_with_spin_orbit_eV": 2.45, "magnetic_order": "ferromagnetic", "kind_of_order_is_decided_in_this_method": false}, "notes_on_the_results": {"notes": ["Both edges belong to the majority spin.", "The valence bands are as high at the zone-boundary point k = (0.5, 0, 0.5), to within 0.01 eV.", "HSE06 with spin–orbit coupling isn't set up here for magnets. The change that the coupling makes in r²SCAN+U would leave a gap of 3.25 eV, but what it does to this partly filled shell there needn't hold in HSE06.", "The remaining notes are on the crystal's structure and ground state.", "The magnetic order is undecided, since the lowest states are too close to rank with confidence."]}, "run_times": {"this_property": ["HSE06 single point with band energies, 2 runs (12 atoms, 25 k-points, bands at 3 k-points, spin-polarised): 2.5 to 4.7 min each on 16 vCPUs (Intel Xeon).", "PBEsol+U single point, 4 runs (12 atoms, 16 k-points, spin-polarised): 11 s to 2.9 min each on 4 vCPUs (Intel Xeon), summing to 7.0 min.", "PBEsol+U search for the lowest filling of the orbitals (12 atoms, 16 k-points, spin-polarised, light settings): 5.4 min on 4 vCPUs (Intel Xeon).", "Together these used 2.8 vCPU-hours."]}}